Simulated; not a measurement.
{"formula": "Sr3GaAlGe2", "space_group": "Imm2", "property": "electric field gradients and quadrupole couplings", "method": {"name": "r²SCAN", "program": "dft", "known_error": "In our tests on 74 crystals, 83 quadrupole couplings of various elements lay typically 10% from the measured ones, and within 25% four times in five, though small ones can be far off."}, "notes": ["The gradients are for atoms at rest. Vzz is the tensor's principal value of largest size. A coupling is the size of eQVzz/h, for the isotope's tabulated quadrupole moment Q (Stone, IAEA, INDC(NDS)-0833, 2021). A site's number counts its element's sites in the structure's order."], "caution": "Some of these results are doubtful; see the notes after them.", "structure": {"cell": {"a": 4.222, "b": 4.835, "c": 19.098}, "sites": [["Sr", "2a", 0, 0, 0], ["Sr", "2a", 0, 0, 0.3667], ["Sr", "2b", 0, 0.5, 0.6798], ["Ga", "2b", 0, 0.5, 0.1176], ["Al", "2b", 0, 0.5, 0.2474], ["Ge", "2a", 0, 0, 0.5421], ["Ge", "2a", 0, 0, 0.8218]], "relaxed_in": "r²SCAN", "starting_structure": "a calculated one from the Open Quantum Materials Database"}, "values": {"sites": {"Sr1": {"Vzz_1e21_V_per_m2": -0.82, "asymmetry": 0.97, "isotope": "87Sr", "quadrupole_coupling_size_MHz": 6.07, "highest_NQR_line_MHz": 0.93}, "Sr2": {"Vzz_1e21_V_per_m2": -0.21, "asymmetry": 0.9, "isotope": "87Sr", "quadrupole_coupling_size_MHz": 1.56, "highest_NQR_line_MHz": 0.243}, "Sr3": {"Vzz_1e21_V_per_m2": -3.53, "asymmetry": 0.6, "isotope": "87Sr", "quadrupole_coupling_size_MHz": 26.0, "highest_NQR_line_MHz": 4.21}, "Ga": {"Vzz_1e21_V_per_m2": -3.5, "asymmetry": 0.12, "isotope": "69Ga", "quadrupole_coupling_size_MHz": 14.5, "highest_NQR_line_MHz": 7.25}, "Al": {"Vzz_1e21_V_per_m2": -1.02, "asymmetry": 0.62, "Vzz_axis": "along c (towards a neighbouring Ga)", "isotope": "27Al", "quadrupole_coupling_size_MHz": 3.6, "highest_NQR_line_MHz": 1.02}, "Ge1": {"Vzz_1e21_V_per_m2": -5.02, "asymmetry": 0.74, "isotope": "73Ge", "quadrupole_coupling_size_MHz": 23.8, "highest_NQR_line_MHz": 3.78}, "Ge2": {"Vzz_1e21_V_per_m2": -1.91, "asymmetry": 0.01, "isotope": "73Ge", "quadrupole_coupling_size_MHz": 9.05, "highest_NQR_line_MHz": 1.51}}}, "ground_state": {"method": "r²SCAN", "program": "dft", "energy_above_hull_meV_per_atom": 0, "magnetic_order": "none"}, "notes_on_the_results": {"notes": ["By Löwdin's projections, Al's p orbital along the axis of Vzz holds 0.72 electrons, and the two across it 0.73 each on average. These counts move charge from anions to cations, so they compare only between sites with like neighbours, and to about 0.03 electron. In our tests an imbalance of under 0.2 electron followed the gradient poorly.", "At Sr1, Sr2, Sr3, Ga, Ge1 and Ge2, a coarser mesh of k-points may change the gradient by up to a quarter, or by 0.04 × 10²¹ V/m² where it is small.", "Where the asymmetry is near 1, Vzz's sign and axis say little."]}, "run_times": {"this_property": ["r²SCAN single point with electric field gradients, 2 runs (7 atoms): 16 s (1,125 k-points) and 29 s (2,160 k-points) on 16 vCPUs (AMD EPYC).", "r²SCAN single point (7 atoms, 480 k-points): 26 s on 4 vCPUs (AMD EPYC).", "Together these used 14 vCPU-minutes."]}}